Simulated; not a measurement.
{"formula": "Nd7NiBr12", "space_group": "R-3", "property": "Bader charges", "method": {"name": "r²SCAN+rVV10, with Bader's analysis of the density", "program": "our DFT code", "known_error": "In our tests on ten compounds of lanthanides with 4f in the core, our DFT code's charge on the lanthanide was 0.03 to 0.08 e higher than VASP's, and no other element's differed by more."}, "notes": ["Sites are numbered by element in the order of the structure's list, and are given only where an element's atoms differ by 0.05 e or more.", "A Bader charge is not an oxidation state: in a salt it's usually smaller, and in an alloy it also counts how the atoms share the space.", "Our own script averages the atoms' charges, and gives any maximum of the density on a bond between two like atoms of a non-metal or metalloid to those atoms.", "The remaining notes are on the crystal's structure and ground state.", "Nd is calculated as trivalent, with its 4f electrons held in the core, so their moment and levels are left out. Its PAW file is pslibrary's, regenerated with an added f projector that was set by agreement with VASP.", "Nd is really divalent in salts such as its diiodide, but is held trivalent here. So this crystal may really lie above a mixture that holds Nd²⁺.", "r²SCAN+rVV10 can choose the wrong magnetic order, or give one to a crystal that really has none."], "caution": "The crystal's structure or ground state is in some doubt; see the notes after the results.", "values": {"mean_charges_e": {"Nd": 1.63, "Ni": -2.48, "Br": -0.75}, "charges_of_unlike_sites_e": {"Nd1": 1.71, "Nd2": 1.62}, "mean_basin_volumes_Å3": {"Nd": 21.6, "Ni": 30.3, "Br": 38.9}}, "structure": {"cell": {"a": 14.962, "c": 10.13}, "sites": [["Nd", "3a", 0, 0, 0], ["Nd", "18f", 0.0451, 0.1655, 0.3444], ["Ni", "3b", 0, 0, 0.5], ["Br", "18f", 0.0226, 0.5888, 0.1634], ["Br", "18f", 0.0511, 0.1867, 0.8444]], "relaxed_in": "r²SCAN+rVV10", "starting_structure": "a calculated one from the Alexandria database"}, "ground_state": {"method": "r²SCAN+rVV10", "program": "our DFT code", "energy_above_hull_meV_per_atom": 8, "magnetic_order_without_4f_moments": "antiferromagnetic", "kind_of_order_is_decided_in_this_method": false}, "notes_on_the_results": {"notes": ["The remaining notes are on the crystal's structure and ground state.", "In r²SCAN+rVV10, a gap as narrow as this crystal's is often half the real one, or less."]}, "run_times": {"this_property": ["Our DFT code, r²SCAN+rVV10 single point with Bader charges (40 atoms, 81 k-points, spin-polarised): 96 s on 16 vCPUs (AMD EPYC)."]}}